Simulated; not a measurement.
{"formula": "EuTiO3", "space_group": "I4/mcm", "property": "relaxed structure and formation energy", "method": {"name": "r²SCAN", "program": "dft", "known_error": "On oxides and halides in our tests, it missed measured formation enthalpies by 0.07 eV per atom and volumes by 1% on average. Its competing phases and elements may have used any of our builds. Put on one zero, their energies agreed within 0.13 meV per atom in nine of ten, but about one magnetic run in fifty ended in another state."}, "notes": ["A learned potential took the relaxation's first steps, and DFT finished it. No distortion of lower symmetry was looked for, except any that an order of spins or orbitals brings, so the crystal may be unstable against one.", "The hull is built from a list of measured and predicted phases of these elements, in the same method. Most of those were relaxed by a learned potential and then loosely by DFT, which in a few left the potential's cell as it was.", "In our tests the cohesive energies of 22 transition metals missed by 0.4 eV per atom on average, and a compound carries its elements' errors in proportion.", "A label such as O1 counts that element's sites, in the structure's order.", "r²SCAN can make the volume of a compound of divalent Eu 5% too small.", "r²SCAN can choose the wrong magnetic order in a metal."], "caution": "Some of these results are doubtful; see the notes after them.", "values": {"formation_energy_eV_per_atom": -3.466, "energy_above_hull_meV_per_atom": 0, "cohesive_energy_eV_per_atom": 6.54, "band_gap_eV": 0.0, "states_at_fermi_level_per_eV_per_atom": 0.26, "unenhanced_sommerfeld_coefficient_mJ_per_K2_per_mol_of_atoms": 0.61, "density_g_per_cm3": 6.98, "volume_Å3_per_atom": 11.79, "magnetic_order": "antiferromagnetic", "kind_of_order_is_decided_in_this_method": true, "net_moment_μB_per_formula_unit": 0.0, "dimensions_of_bonding": 3, "is_polar": false, "nearest_neighbours_Å": {"Ti–O": 1.96, "Eu–O": 2.54}, "neighbours": {"Eu": "12 O (4 at 2.54, 4 at 2.74 and 4 at 3.00 Å) [EuO₁₂ cuboctahedron]", "Ti": "6 O (4 at 1.96 and 2 at 1.97 Å) [TiO₆ octahedron]", "O1": "2 Ti at 1.97 Å (180° apart) and 4 Eu at 2.74 Å", "O2": "2 Ti at 1.96 Å (161° apart) and 4 Eu (2 at 2.54 and 2 at 3.00 Å)"}, "shortest_distances_of_other_pairs_Å": {"Eu–Ti": 3.37, "Eu–Eu": 3.87, "Ti–Ti": 3.87}, "lowest_mixture_of_other_formulas": [{"formula": "Eu4Ti3O10", "space_group": "I4/mmm", "share_of_atoms": 0.567, "formation_energy_eV_per_atom": -3.419, "structure_is_from": "the Materials Project"}, {"formula": "Eu2Ti3O8", "space_group": "C2/m", "share_of_atoms": 0.433, "formation_energy_eV_per_atom": -3.401, "structure_is_by_analogy": true}], "energy_above_that_mixture_meV_per_atom": -55}, "measured": ["The measured magnetic order of its Eu atoms is antiferromagnetic, in a G-type pattern, at low temperature (quoted by Bussmann-Holder et al., Scientific Reports, 2017).", "The measured Néel temperature of its Eu atoms is 5.5 K, from the specific heat, on a single crystal (Jaoui et al., arXiv:2307.02058, 2023).", "The measured direction of the moments of its Eu atoms is along [110], at 2 K, by resonant x-ray scattering, on a single crystal (Scagnoli et al., Physical Review B, 2012).", "The measured Weiss temperature is 3.4 K, from the inverse magnetic susceptibility, on a powder (Guguchia et al., arXiv:1309.2892, 2013).", "The measured effective moment of the f ion is 7.8 μB, fitted above 20 K, from a Curie–Weiss fit, on a single crystal (Jaoui et al., arXiv:2307.02058, 2023).", "The measured electronic permittivity is 5.88, at room temperature, by infrared reflectivity (Goian et al., arXiv:1206.4137, 2012).", "A real order can be non-collinear, or repeat over a longer distance than any of the few arrangements that are calculated.", "Measured on EuTiO3 (perovskite type, Pm-3m): density 6.952 g/cm³ (X-ray cell volume).", "Measured: saturation moment per atom 1.346 μB (perovskite, slightly tetragonal at low temperature, powder, SQUID magnetometry).", "Measured on EuTiO3 (Pm-3m): volume 11.91 Å³/atom (diffraction)."], "structure": {"cell": {"a": 5.473, "c": 7.869}, "sites": [["Eu", "4b", 0, 0.5, 0.25], ["Ti", "4c", 0, 0, 0], ["O", "4a", 0, 0, 0.25], ["O", "8h", 0.2073, 0.7073, 0]], "relaxed_in": "r²SCAN", "before_relaxation": {"source": "a calculated one from the Materials Project", "space_group": "I4/mcm", "cell": {"a": 5.481, "c": 7.876}, "sites": [["Eu", "4b", 0, 0.5, 0.25], ["Ti", "4c", 0, 0, 0], ["O", "4a", 0, 0, 0.25], ["O", "8h", 0.2079, 0.7079, 0]]}}, "notes_on_the_results": {"notes": ["The states at the Fermi level are averaged over about 0.1 eV. Its bands overlap so little that this average may be what gives it most of them, so they and the Sommerfeld coefficient are only rough.", "Through its 12 O, Eu shares faces with 6 Eu and 8 Ti, and corners with 12 Eu. Through its 6 O, Ti shares faces with 8 Eu, and corners with 6 Ti (Ti–O–Ti 161 to 180°).", "The formation energy is relative to distorted bcc Eu (antiferromagnetic in r²SCAN), ω-Ti (lower in r²SCAN than its usual form) and O₂ molecules.", "Another structure of this formula, one built by analogy with a form of CaTiO₃, in space group Pnma, lies 2 meV per atom below the crystal, which counts as a tie, and has nearly the same volume.", "The relaxed crystal is itself among the listed phases, one from the Materials Project, and the Materials Project or the COD lists a sample in its space group.", "Any gap is under 0.05 eV, as the valence and conduction bands touch or nearly do. They are at most 0.01 eV apart. r²SCAN puts europium's filled 4f states too high, which often closes a gap. In that functional the crystal's electrons nearly fill whole bands, so the real one may well be a semiconductor."]}, "run_times": {"relaxation_and_ground_state": ["The learned potential PET-OMat, first guess at the structure, which DFT may not use (10 atoms): 8 s on 4 vCPUs (AMD EPYC).", "r²SCAN single point, 18 runs (spin-polarised): from 9 s (10 atoms, 144 k-points, light settings) to 38 s (10 atoms, 9×9×9 k-mesh) on 4 vCPUs (AMD EPYC), summing to 5.1 min.", "r²SCAN single point, 6 runs (20 atoms, 108 k-points, spin-polarised, light settings): 7 to 11 s each on 16 vCPUs (AMD EPYC), summing to 56 s.", "r²SCAN relaxation (10 atoms, 7×7×7 k-mesh, spin-polarised, 6 steps): 11 s on 16 vCPUs (AMD EPYC).", "r²SCAN single point with band energies, 4 runs (10 atoms, 9×9×9 k-mesh, spin-polarised): from 15 s (bands at 34 k-points) to 41 s (bands at 571 k-points) on 16 vCPUs, summing to 95 s.", "Together these used 64 vCPU-minutes."]}}